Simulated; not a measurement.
{"formula": "RbLiPbSe2", "space_group": "C2/m", "property": "refractive index and optical absorption", "method": {"name": "r²SCAN+rVV10 by independent particles, moved to HSE06's gap, without excitons, local fields, phonons or spin–orbit coupling", "program": "dft", "known_error": "In our tests on 54 crystals with direct gaps over 1.2 eV, it missed the refractive index measured below the gap by 3% on average, while Abbe numbers were about a quarter too high, and absorption near the edge was often only half the measured."}, "notes": ["Local fields would lower the index and the absorption most for light polarised perpendicular to its layers. In our tests on four layered semiconductors, that index less the one within the layers was 0.2 to 0.6 too high, so a large birefringence may be half the real one, and a small one many times too small or of the wrong sign. If p, d or f levels of Pb form a band edge, spin–orbit coupling mixes them, which can shrink the spread between polarisations.", "The onsets share the error of HSE06's gap. In our tests on 56 compounds of Tl, Pb or Bi, HSE06 without spin–orbit coupling missed the measured gap by 0.5 eV on average, and was usually too wide.", "Coordinates of k are in the reciprocal axes of the conventional cell.", "The remaining notes are on the crystal's structure and ground state.", "Without spin–orbit coupling, the gap in r²SCAN+rVV10 of a compound of Pb, Bi or Po can be far wider than the real one, as it is in PbTe and Bi₂Te₃.", "With spin–orbit coupling a gap in r²SCAN+rVV10 is usually too narrow, so it needn't be nearer the real one than the gap without."], "caution": "Some of these results are doubtful; see the notes after them.", "structure": {"cell": {"a": 15.249, "b": 4.403, "c": 9.366, "beta": 87.24}, "sites": [["Rb", "4i", 0.1765, 0, 0.1919], ["Li", "4i", 0.193, 0, 0.5707], ["Pb", "4i", 0.4531, 0, 0.2678], ["Se", "4i", 0.1465, 0, 0.8381], ["Se", "4i", 0.3629, 0, 0.5296]], "relaxed_in": "r²SCAN+rVV10", "starting_structure": "a calculated one from the Alexandria database"}, "values": {"refractive_index_at_long_wavelengths": 2.32, "electronic_permittivity": 5.38, "refractive_index_at_589_nm": 2.57, "refractive_index_at_589_nm_by_polarisation": {"at 37° from c": 2.45, "along b": 2.55, "at 34° from a": 2.71}, "birefringence_at_long_wavelengths": 0.108, "birefringence_at_589_nm": 0.256, "abbe_number": null, "onset_of_direct_absorption_at_1_per_μm_eV": 2.22, "onset_above_band_gap_eV": 0.16, "onset_of_direct_absorption_at_10_per_μm_eV": 3.14, "direct_absorption_at_589_nm_per_μm": 0, "efficiency_of_an_ideal_solar_cell_0.5_μm_thick_by_direct_absorption_percent": 15.9}, "ground_state": {"method": "r²SCAN+rVV10", "program": "dft", "energy_above_hull_meV_per_atom": 42, "magnetic_order": "none"}, "notes_on_the_results": {"notes": ["Every transition is moved up by 0.33 eV, which makes the least direct gap 2.15 eV, as in HSE06. The band gap in HSE06 is 2.06 eV, and without phonons nothing is absorbed between the two.", "The transition across r²SCAN+rVV10's least direct gap, at the zone-boundary point k = (1, 0, 0), is allowed: its Kane energy 2|p|²/m is 1.13 eV, as a mean over polarisations.", "Some polarisation reaches 1 per μm at 2.16 eV, and at 2.59 eV all of them do, a spread of 0.43 eV. The first polarisation lies at 13° from a and the last along b, 90° apart.", "Up to 9 eV, the mean ε₂, smoothed by 0.1 eV, has a peak of 9.8 at 5.0 eV.", "The mean index rises by 0.2344 from 656 to 486 nm, for an Abbe number of 6.7, which doesn't count, since the crystal absorbs at or near those wavelengths.", "Sunlight (AM1.5G) offers 13.3 mA/cm² above the band gap of 2.06 eV, of which a film 500 nm thick on a mirror, with no reflection at its front, absorbs 9.9 by direct transitions. With only the radiative loss of a perfect absorber with that gap, a film's efficiency would be 15.9%.", "Spin–orbit coupling, which is left out, narrows the least direct gap by 0.20 eV, and may move the onsets by as much. The absorption at 589 nm could then be much stronger."]}, "run_times": {"this_property": ["HSE06 single point with band energies (10 atoms, 30 k-points, bands at 5 k-points): 11 s on 16 vCPUs (AMD EPYC).", "r²SCAN+rVV10 single point with independent-particle optics (10 atoms, 60 k-points, 113 bands, k·p interpolation between the k-points): 54 s on 4 vCPUs (Intel Xeon).", "r²SCAN+rVV10 single point with independent-particle optics (10 atoms, 60 k-points, 1 k-point for the optics, 20 empty bands): 33 s on 4 vCPUs (Intel Xeon).", "Together these used 8.7 vCPU-minutes."]}}